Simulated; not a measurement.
{"formula": "LiAc2BiS5", "space_group": "Cmc2_1", "property": "Bader charges", "method": {"name": "r²SCAN, with Bader's analysis of the density", "program": "our DFT code", "known_error": "In our tests on over 100 crystals, our DFT code's and VASP's mean charges of an element differed by 0.01 e in the median, and by about 0.3 e at most, in perchlorates, where our DFT code's match a calculation with all the electrons."}, "notes": ["Sites are numbered by element in the order of the structure's list, and are given only where an element's atoms differ by 0.05 e or more.", "A Bader charge is not an oxidation state: in a salt it's usually smaller, and in an alloy it also counts how the atoms share the space.", "Our own script averages the atoms' charges, and gives any maximum of the density on a bond between two like atoms of a non-metal or metalloid to those atoms.", "The values leave out spin–orbit coupling.", "The remaining notes are on the crystal's structure and ground state.", "Without spin–orbit coupling, the gap in r²SCAN of a compound of Pb, Bi or Po can be far wider than the real one, as it is in PbTe and Bi₂Te₃.", "With spin–orbit coupling a gap in r²SCAN is usually too narrow, so it needn't be nearer the real one than the gap without."], "structure": {"cell": {"a": 4.176, "b": 17.344, "c": 12.169}, "sites": [["Li", "4a", 0, 0.0141, 0], ["Bi", "4a", 0, 0.3062, 0.4768], ["Ac", "4a", 0, 0.3782, 0.1781], ["Ac", "4a", 0, 0.389, 0.7932], ["S", "4a", 0, 0.0025, 0.1969], ["S", "4a", 0, 0.1348, 0.4796], ["S", "4a", 0, 0.198, 0.1371], ["S", "4a", 0, 0.2115, 0.8191], ["S", "4a", 0, 0.453, 0.4224]], "relaxed_in": "r²SCAN", "starting_structure": "a calculated one from the Alexandria database"}, "values": {"mean_charges_e": {"Li": 0.88, "Bi": 1.35, "Ac": 2.09, "S": -1.28}, "charges_of_unlike_sites_e": {"S1": -1.41, "S2": -1.37, "S3": -1.17, "S4": -1.17, "S5": -1.3}, "mean_basin_volumes_Å3": {"Li": 3.5, "Bi": 21.9, "Ac": 24.1, "S": 29.3}}, "ground_state": {"method": "r²SCAN", "program": "our DFT code", "energy_above_hull_meV_per_atom": 9, "magnetic_order": "none"}, "run_times": {"this_property": ["Our DFT code, r²SCAN single point with Bader charges (18 atoms, 120 k-points): 17 s on 16 vCPUs (Intel Xeon)."]}}